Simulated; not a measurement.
{"formula": "KAg3F4", "space_group": "Pm-3n", "property": "Bader charges", "method": {"name": "r²SCAN, with Bader's analysis of the density", "program": "our DFT code", "known_error": "In our tests on over 100 crystals, our DFT code's and VASP's mean charges of an element differed by 0.01 e in the median, and by about 0.3 e at most, in perchlorates, where our DFT code's match a calculation with all the electrons."}, "notes": ["A Bader charge is not an oxidation state: in a salt it's usually smaller, and in an alloy it also counts how the atoms share the space.", "Our own script averages the atoms' charges, and gives any maximum of the density on a bond between two like atoms of a non-metal or metalloid to those atoms.", "The remaining notes are on the crystal's structure and ground state.", "r²SCAN puts Cu's and Ag's filled d levels too high, so such a compound's gap is typically 1 to 2 eV too narrow, and can close."], "structure": {"cell": {"a": 6.486}, "sites": [["K", "2a", 0, 0, 0], ["Ag", "6c", 0.25, 0, 0.5], ["F", "8e", 0.25, 0.25, 0.25]], "relaxed_in": "r²SCAN", "starting_structure": "a calculated one from the Alexandria database"}, "values": {"mean_charges_e": {"K": 0.89, "Ag": 0.71, "F": -0.76}, "mean_basin_volumes_Å3": {"K": 18.4, "Ag": 20.8, "F": 13.9}}, "ground_state": {"method": "r²SCAN", "program": "our DFT code", "energy_above_hull_meV_per_atom": 66, "magnetic_order": "none"}, "run_times": {"this_property": ["Our DFT code, r²SCAN single point with Bader charges (16 atoms, 128 k-points): 18 s on 4 vCPUs (Intel Xeon)."]}}